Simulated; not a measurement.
{"formula": "MgMo2O2(PO4)2", "space_group": "P1", "property": "piezoelectric response", "method": {"name": "r²SCAN+U (U = 2.7 eV on Mo), from the Berry phases and stresses of strained cells, the Born charges and the vibrations at Γ, at 0 K, with those charges from Berry phases, and with the electronic permittivity in HSE06, in its magnetic order", "program": "dft", "known_error": "In our tests of r²SCAN on three crystals like wurtzite, d₃₃ was 2 to 20% from the measured one, and a soft crystal's coefficients, or those whose electrons' and atoms' parts largely cancel, can be much further off; none of those tests was on a magnet."}, "notes": ["The coefficients are the independent ones of one domain, in Voigt's notation, with x along a and y in the plane of a and b. e is for a held strain, and d for a free crystal. Both change sign in the inverted crystal.", "The remaining notes are on the crystal's structure and ground state.", "The gap in r²SCAN+U may be too narrow, but a U on Mo or W can also open a gap in a crystal that is really a metal.", "r²SCAN+U can choose the wrong magnetic order, or give one to a crystal that really has none."], "caution": "Some of these results are doubtful; see the notes after them.", "structure": {"cell": {"a": 5.309, "b": 5.491, "c": 7.296, "alpha": 108.14, "beta": 107.54, "gamma": 96.33}, "sites": [["Mg", "1a", 0, 0, 0], ["Mo", "1a", 0.7391, 0.3769, 0.7316], ["Mo", "1a", 0.7425, 0.4091, 0.2429], ["P", "1a", 0.072, 0.0204, 0.4823], ["P", "1a", 0.419, 0.7615, 0.9899], ["O", "1a", 0.0515, 0.725, 0.3742], ["O", "1a", 0.118, 0.6612, 0.8507], ["O", "1a", 0.3581, 0.1517, 0.6306], ["O", "1a", 0.4219, 0.0565, 0.0945], ["O", "1a", 0.4834, 0.6181, 0.1412], ["O", "1a", 0.6244, 0.7365, 0.8784], ["O", "1a", 0.6802, 0.4415, 0.4735], ["O", "1a", 0.8385, 0.3016, 1.0019], ["O", "1a", 0.8817, 0.0517, 0.6061], ["O", "1a", 0.9902, 0.1339, 0.3049]], "relaxed_in": "r²SCAN+U (U = 2.7 eV on Mo)", "starting_structure": "a calculated one from the Materials Project"}, "values": {"largest_longitudinal_e_C_per_m2": 0.53, "largest_longitudinal_d_pC_per_N": 5.4, "largest_shear_d_pC_per_N": 8.9, "size_of_hydrostatic_d_pC_per_N": 3.1, "largest_longitudinal_g_mV_m_per_N": 49.3, "largest_thickness_coupling_k2_percent": 2.0, "largest_shear_thickness_coupling_k2_percent": 3.2, "largest_clamped_film_e31f_C_per_m2": 0.7, "largest_harvesting_figure_GPa": 3.4, "e_C_per_m2": {"e11": 0.08, "e12": 0.1, "e13": 0.17, "e14": -0.05, "e15": -0.05, "e16": -0.1, "e21": 0.21, "e22": 0.5, "e23": 0.01, "e24": 0.11, "e25": 0.18, "e26": 0.08, "e31": -0.21, "e32": -0.15, "e33": 0.28, "e34": -0.29, "e35": 0.0, "e36": -0.11}, "d_pC_per_N": {"d11": 0.1, "d12": 0.2, "d13": 1.1, "d14": -0.7, "d15": 0.7, "d16": -2.6, "d21": 0.5, "d22": 3.8, "d23": -1.6, "d24": -0.4, "d25": 2.0, "d26": 1.6, "d31": -1.4, "d32": -1.7, "d33": 3.6, "d34": -3.8, "d35": 4.2, "d36": -4.7}}, "ground_state": {"method": "r²SCAN+U", "program": "dft", "energy_above_hull_meV_per_atom": 38, "magnetic_order": "antiferromagnetic"}, "notes_on_the_results": {"notes": ["Those differ slightly, which adds to the error of any difference between the runs, and can by itself fail a check.", "Perturbation theory here doesn't take r²SCAN with spin, so the electronic permittivity, on which k² and g rest in part, is HSE06's. The field's k-mesh was a little too coarse. So HSE06's response is corrected by half of the change that PBEsol+U shows from that mesh to a converged one, since HSE06's electronic permittivity changed by about that share in our tests. Uncorrected, the mean electronic permittivity is 4.84. In our tests HSE06's electronic permittivity was 5% below the measured one in MnO, and 7 to 25% below PBEsol+U's in four oxides.", "Elastic constants, with the atoms free and no field: C₁₁ = 170, C₁₂ = 60.3, C₁₃ = 51.6, C₂₂ = 156, C₂₃ = 68.7, C₃₃ = 149, C₄₄ = 67.6, C₅₅ = 57.2 and C₆₆ = 39.1 GPa, among others.", "The longitudinal e is largest in size along (x, y, z) = (0.17, 0.98, 0.00), at +0.53 C/m². Of that, +0.17 comes from the electrons with the atoms held, and +0.36 from the atoms' shifts.", "A plate's most nearly longitudinal thickness vibration has a coupling k² of up to 2.0%, with the plate's normal along (x, y, z) = (0.18, 0.98, −0.04). Along it, the static permittivity with the cell held is 10.6, and the stiffness against stretching is 149 GPa. A shear thickness vibration's k² is up to 3.2%, with the normal along (x, y, z) = (0.74, 0.06, 0.67). Its motion is along (x, y, z) = (0.11, 0.75, −0.65), with an e of 0.31 C/m² in size and a stiffness at zero field of 43.4 GPa. The static permittivity along that normal is 7.8.", "In a film that its substrate holds in the plane, the transverse coefficient e₃₁,f, which is the charge on its faces for a stretch in the plane, is up to 0.70 C/m² in size, with the film's normal along (x, y, z) = (0.00, −0.49, 0.87). With that normal, e₃₁,f is −0.70 C/m² for a stretch along (x, y, z) = (0.45, 0.78, 0.44), against −0.32 for one across that. Of the −0.70, +0.05 comes from the electrons with the atoms held, and −0.75 from the atoms' shifts, to which the vibration at 109 cm⁻¹ (70% O and 18% Mo, by kinetic energy) gives −0.48. The harvesting figure e₃₁,f²/ε is up to 3.4 GPa, with the normal along (x, y, z) = (0.05, −0.51, 0.86), where the film's relative permittivity is 16.3.", "In size, the largest longitudinal d is 5.4 pC/N, along (x, y, z) = (0.32, −0.26, 0.91). The largest voltage coefficient g of a plate with electrodes on its faces, which is d over the free crystal's permittivity, both along its normal, is 49.3 mV m/N, along (x, y, z) = (0.55, −0.23, 0.80). The largest shear coefficient of any cut is 8.9 pC/N in size, with the field along (x, y, z) = (−0.06, −0.74, 0.67), and the shear in a plane that contains the field. The hydrostatic coefficient, which is the polarisation that an equal pressure on all sides gives, is 3.1 pC/N in size.", "For comparison, the crystal was relaxed again and calculated wholly in PBEsol, with a U of 4.38 eV on Mo. Its volume there is 0.4% larger. Its gap on the k-mesh is then 1.54 eV. That gives a largest longitudinal e of 0.58 C/m² and d of 6.8 pC/N. That relaxation, and any run in PBEsol with phonons or Berry phases, count in this record's times, but not in its values.", "The remaining notes are on the crystal's structure and ground state.", "Started from a learned potential's guess instead, DFT relaxes the crystal into another form, with space group P1 and 12.37 Å³ per atom, which is 6 meV per atom lower, and which the energy above the hull doesn't count."]}, "run_times": {"this_property": ["r²SCAN+U finite-difference Γ-point phonons with their ground state (30 atoms, 64 k-points, spin-polarised): 73 min on 16 vCPUs (Intel Xeon).", "r²SCAN+U single point with Berry-phase polarisation, 104 runs (30 atoms, spin-polarised): from 47 s (100 k-points) to 3.8 min (5×5×5 k-mesh) on 16 vCPUs, summing to 3.0 h.", "HSE06 single point (30 atoms, 3×3×3 k-mesh, spin-polarised): 9.2 min on 16 vCPUs (Intel Xeon).", "HSE06 DFPT permittivity and Born charges with their ground state (30 atoms, 3×3×3 k-mesh, spin-polarised): 76 min on 32 vCPUs (Intel Xeon).", "PBEsol+U single point, 4 runs (30 atoms, spin-polarised): from 19 s (36 k-points) to 81 s (120 k-points) on 16 vCPUs, summing to 2.6 min.", "PBEsol+U search for the lowest filling of the orbitals (30 atoms, 8 k-points, spin-polarised, light settings): 46 s on 4 vCPUs (Intel Xeon).", "PBEsol+U single point with band energies, 4 runs (30 atoms, 120 k-points, spin-polarised): from 50 s (bands at 24 k-points) to 2.7 min (bands at 131 k-points) on 16 vCPUs (Intel Xeon), summing to 6.2 min.", "PBEsol+U DFPT permittivity and Born charges with their ground state (30 atoms, 3×3×3 k-mesh, spin-polarised): 5.0 min on 16 vCPUs (Intel Xeon).", "PBEsol+U DFPT permittivity and Born charges with their ground state (30 atoms, 64 k-points, 216-point k-mesh for the density and further k-points of its own for the field's response, spin-polarised): 11 min on 32 vCPUs (Intel Xeon).", "PBEsol+U relaxation (30 atoms, 36 k-points, spin-polarised, 8 steps): 48 s on 16 vCPUs (Intel Xeon).", "PBEsol+U DFPT Γ-point phonons, permittivity and Born charges with their ground state (30 atoms, 64 k-points, further k-points of its own for the field's response, spin-polarised): 19 min on 16 vCPUs (Intel Xeon).", "PBEsol+U single point with Berry-phase polarisation, 13 runs (30 atoms, 100 k-points, spin-polarised): 28 to 67 s each on 16 vCPUs (Intel Xeon), summing to 11 min.", "Together these used 128 vCPU-hours."]}}